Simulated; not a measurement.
{"formula": "CdZnS2", "space_group": "P-4m2", "property": "point defect", "of": {"defect": "Al on Zn's site"}, "method": {"name": "r²SCAN supercell at one k-point, searched from several starting structures in PBEsol, corrected for its size, and set against HSE06's band edges", "program": "VASP 6.6.1, with our DFT code for the band edges and the permittivity, and pydefect 0.10.1 for the correction", "known_error": "Twenty donors' levels were 0.15 eV from measured ones on average, but the seven deeper than 0.1 eV were 0.4 off and the worst 1.4; formation energies were 0.5 eV off for Schottky and Frenkel pairs, nearly all in halides, and a like calculation of neutral oxygen vacancies was 0.8 eV off."}, "notes": ["Charges from +1 to −1 were calculated, in a supercell of 48 atoms whose images lie 10.5 Å apart. There, at one k-point, VASP relaxed seven defect structures with PBEsol, and then, with r²SCAN, the best at each charge that the defect held. A relaxation stops, often at its first step in the second functional, once it is predicted to gain under 4 meV more in the first or 8 meV in the second, and that gain is counted. One that runs out of steps may have up to 50 meV left. The size correction (after Kumagai and Oba) uses a static permittivity of 8.8 to 9.1 by axis.", "A DX centre isn't ruled out, since the search has missed that deep state of charge −1 in other such donors. Only the nearest neighbours are listed, so longer bonds may be left out. HSE06 often makes so wide a gap too narrow, by a few tenths of an eV or, in the widest, by over 2 eV, so levels may lie further from one edge or both than is given, and one just inside the true gap may be missed. The edges' error also passes into the formation energies of charged states, and of those with a shallow or localised carrier.", "The remaining notes are on the crystal's structure and ground state.", "The gap in r²SCAN is typically 20 to 30% too narrow, by our tests."], "structure": {"cell": {"a": 3.953, "c": 5.709}, "sites": [["Cd", "1a", 0, 0, 0], ["Zn", "1c", 0.5, 0.5, 0.5], ["S", "2g", 0, 0.5, 0.276]], "relaxed_in": "r²SCAN", "starting_structure": "a calculated one from the Materials Project"}, "values": {"host_band_gap_eV": 2.54, "stable_charges": [1, 0], "transition_levels": [{"charges": "+1/0", "above_valence_band_eV": 2.51, "below_conduction_band_eV": 0.03, "kind": "shallow donor"}], "formation_energy_with_fermi_level_at_valence_band_top_eV": {"+1": -1.82, "0": 0.69}, "formation_energy_with_fermi_level_in_mid_gap_eV": -0.55, "growth_for_these_energies": {"favours_the_defect": "most", "chemical_potentials_from_elements_at_0_K_eV": {"Al": -0.82, "Zn": -0.34}, "in_equilibrium_with": ["the phases into which the crystal would decompose, in its place", "elemental Cd", "solid CdAl₂S₄ from the Materials Project"]}}, "ground_state": {"method": "r²SCAN", "program": "our DFT code", "energy_above_hull_meV_per_atom": 20, "magnetic_order": "none"}, "notes_on_the_results": {"notes": ["Aligned by the mean electrostatic potential, HSE06's valence-band top lies 0.42 eV below r²SCAN's, and its conduction-band bottom 0.20 eV above r²SCAN's, whose gap is 1.92 eV with the supercell's settings. Unless it is said below, a deep level stays put while those edges move, so its depth changes by that edge's shift.", "The level (+1/0) is shallow: no deeper state of its electron was found by a search that began in PBEsol, and a hydrogen-like model with a calculated band mass of 0.18 free-electron masses binds it by roughly 0.031 eV.", "At a charge of +1, it has 4 S at 2.28 Å, where Zn had 4 S at 2.35 Å.", "These energies put the crystal 20 meV per atom above its competing phases, which is within the functional's error, so the chemical potentials are those at which those phases coexist.", "With the Fermi level less than 1.82 eV above the valence-band top its energy is below zero, so it would form until it had pushed the Fermi level back.", "The remaining notes are on the crystal's structure and ground state.", "Another structure of this formula, one built by analogy in space group I-42d, lies 12 meV per atom below the crystal."]}, "run_times": {"this_property": ["Our DFT code, r²SCAN single point (4 atoms, 96 k-points): 2 s on 4 vCPUs (Intel Xeon).", "Our DFT code, HSE06 single point (4 atoms, 108 k-points): 6 s on 16 vCPUs (Intel Xeon).", "Our DFT code, r²SCAN single point with band energies (4 atoms, 216 k-points, bands at 4 k-points): 4 s on 4 vCPUs (Intel Xeon).", "Our DFT code, r²SCAN DFPT Γ-point phonons, permittivity and Born charges with their ground state (4 atoms, 150 k-points, 600-point k-mesh for the field's response in a reduced basis): 1.7 min on 4 vCPUs (Intel Xeon).", "pydefect, finite-size charge corrections, 6 runs: 2 to 3 s each on 4 vCPUs (AMD EPYC), summing to 16 s.", "Its runs, timed or not, include those on the perfect crystal, and any on an element, but not those behind its hull of competing phases."]}}